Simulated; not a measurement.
{"formula": "Mn2TiSe6", "space_group": "C2/m", "property": "plasma frequency and Fermi velocity", "method": {"name": "r²SCAN+rVV10", "program": "The DFT code and BoltzTraP2 26.3.1", "known_error": "In our tests on 28 metals, its plasma frequencies missed the measured ones by 13% in the median and were mostly too high, most of all in the magnets Fe and FeSn, at 1.7 and 2.6 times the measured."}, "notes": ["BoltzTraP2 interpolated the bands from 2954 irreducible k-points. The sums over the Fermi surface are at 300 K, without spin–orbit coupling. The plasma frequency is Drude's, unscreened. All electrons are taken to have one mean free path λ, which isn't calculated. Correlations that make electrons heavier are left out.", "These are the figures of the magnetic order that is given, and can change much with that order.", "The remaining notes are on the crystal's structure and ground state.", "r²SCAN+rVV10 can give a metal moments that are too large, or that the real one lacks, and can choose the wrong order."], "caution": "Some of these results are doubtful; see the notes after them.", "values": {"plasma_frequency_eV": 0.62, "rms_fermi_velocity_1e5_m_per_s": 1.98, "resistivity_times_mean_free_path_1e-16_ohm_m2": 298, "lowest_plasma_frequency_eV": 0.26, "highest_plasma_frequency_eV": 0.77, "resistivity_times_mean_free_path_along_best_axis_1e-16_ohm_m2": 209, "resistivity_times_mean_free_path_along_worst_axis_1e-16_ohm_m2": 972}, "structure": {"cell": {"a": 15.709, "b": 3.538, "c": 7.42, "beta": 107.02}, "sites": [["Mn", "4i", 0.3351, 0, 0.6704], ["Ti", "2a", 0, 0, 0], ["Se", "4i", 0.1697, 0, 0.0986], ["Se", "4i", 0.1705, 0, 0.5658], ["Se", "4i", 0.5001, 0, 0.7528]], "relaxed_in": "r²SCAN+rVV10", "starting_structure": "a calculated one from the Alexandria database"}, "ground_state": {"method": "r²SCAN+rVV10", "program": "dft", "energy_above_hull_meV_per_atom": 17, "magnetic_order": "antiferromagnetic"}, "notes_on_the_results": {"notes": ["The plasma frequency is 0.77 eV along b, 0.71 at 28° from [101] and 0.26 at 12° from [10−1], with a root mean square of 0.62. On their own k-mesh, these sums have 0.083 states per eV and atom at the Fermi level.", "The resistivity times λ is 209 × 10⁻¹⁶ Ω m² along b, 235 at 30° from the normal to the ab plane and 972 at 8° from [10−1], with a harmonic mean of 298.", "In this method it has few carriers, whose number rests on a slight overlap of the bands, so these figures are only rough.", "The remaining notes are on the crystal's structure and ground state.", "The ground state's bands, in r²SCAN+rVV10, touch or overlap only slightly, and that functional can close a real gap."]}, "run_times": {"this_property": ["r²SCAN+rVV10 single point with band energies, 17 runs (18 atoms, 270 k-points, spin-polarised): from 95 s (bands at 152 k-points) to 3.6 min (bands at 422 k-points) on 16 vCPUs, summing to 37 min.", "BoltzTraP2, band interpolation and Boltzmann transport, 5 runs (18 atoms, 16 bands): from 3 s (59 irreducible k-points) to 65 s (2,954 irreducible k-points) on 4 vCPUs (AMD EPYC), summing to 87 s.", "Together these used 10 vCPU-hours."]}}